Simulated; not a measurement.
{"step": "CH3F* → CH3* + F*", "face": "NiSi(111)", "about": "Part of a network of reactions for the thermal atomic layer deposition of NiSi on itself. The slab was cut from the crystal at rev-vdW-DF2's lattice (a = 5.156, b = 3.364, c = 5.600 Å), and is 8.2 Å thick, with its lowest 57% of atoms held and Ni and Si outermost. In rev-vdW-DF2 it had the lowest surface energy, by only 1 to 3%, of 39 endings of 9 low-index faces that aren't polar, each in its smallest cell, at chemical potentials midway between those of the film's equilibria with its two neighbouring solids. In rev-vdW-DF2's tests of this slab with Cl, CO and an adatom, a finer k-mesh than the energies' moved an energy of adsorption by up to 0.01 eV (0.8%), a wider cell (where the site was the same) by 0.009 eV (0.7%), and more held layers by 0.03 eV (2.3%), where the percentages are of those energies' mean size.", "method": "Plane-wave PAW DFT in our DFT code. rev-vdW-DF2 made the structures and vibrations, from starts that learned potentials proposed, and r²SCAN+rVV10, optB88-vdW and RPBE are single points on those structures. optB88-vdW is close kin to rev-vdW-DF2, so their agreement shows little, and RPBE has no dispersion, so it binds large fragments too weakly. A star marks what is adsorbed. Each fragment is alone in its cell on a clean face, where a film that grows is crowded and rough. Energies are electronic, with no zero-point energy unless they say so. The slab is Ni42Si48, with its lowest 51 atoms held, in a cell of 1.16 nm² by 25 Å, with a dipole correction. Its k-mesh is 2×2 shifted for structures and 3×3 shifted for energies, which are extrapolated from a Gaussian smearing of 0.2 eV. Each energy had a search for lower electronic states. rev-vdW-DF2's also tested for a magnet, and the other methods have spin only where it found one. Wavenumbers are with the slab held still, so by the reduced mass the stretch of a bond to one of its atoms is too low, by up to about half where that atom is much the lighter. Reactants and products are each at their lowest found, and apart, from runs that aren't among those timed here. Free molecules and solids were relaxed in rev-vdW-DF2 too, in cells and meshes of their own, and each method has one cutoff for them and the slab. Atoms count as bonded within 1.22 times the sum of their covalent radii plus 0.1 Å, and hollows of different stacking aren't told apart.", "search": "The learned potential PET-MAD began 18 scans and 40 guesses with the bonds half made, and refined the lowest, which it also tried at 24 other places. Another learned potential climbed from 32 copies of the lowest tops. DFT tried 2 of the lowest paths, and a lower one may exist. Moves between sites and conformers are taken to be faster than the step. One calculator jumped between all these structures, which is the likely cause of any warning on its trajectory's energy.", "known_errors": ["Against 15 barriers of small molecules on Ru, Rh, Ir and NiAl, derived from measurements (three are those of functionals that match molecular beams, one of them RPBE), the mean absolute error was 0.41 eV (46% of the mean size) in rev-vdW-DF2, 0.50 (55%) in r²SCAN+rVV10, 0.35 (39%) in optB88-vdW and 0.16 (18%) in RPBE. On average rev-vdW-DF2 put the 7 from the gas 0.56 eV (77%) too low, the 5 splittings on the surface 0.29 eV (31%) too low and the 3 recombinations 0.28 eV (22%) too high. In rev-vdW-DF2, 29 differences between them of over 0.2 eV (0.87 on average) were 58% off, and 86% had the right sign. So rev-vdW-DF2 missed our pass mark (0.2 eV and 25%, with differences under 50% off and 85% right in sign). RPBE met it. Trends between faces are barely tested. No measured case had a halogen, a precursor or a large ligand, or was on Mo or a silicide.", "A random 162 steps were searched again on PET-MAD alone, about three times as hard and from another seed. In rev-vdW-DF2 its top was over 0.1 eV lower (about 14% of a typical barrier) in 24, and that much higher in 11. Only 10 of the lower ones were converged saddles that lead to the products, and those were at most 0.5 eV lower.", "As a test of the program alone, VASP made r²SCAN+rVV10 single points on the same structures for 1099 steps of smaller fragments without spin. Its barriers differed from our DFT code's by a mean 0.004 eV (0.6% of their mean size), and by at most 0.03."], "outcome": "The top is a saddle that was converged on DFT's forces, with a negative curvature along its mode. DFT relaxations from its two sides gave the structures before and after it. Those could stop at 0.05 eV/Å, so either may be a shelf and no true minimum.", "top_above_the_reactants_eV": {"rev-vdW-DF2": 0.41, "r²SCAN+rVV10": 0.33, "optB88-vdW": 0.39, "RPBE": 0.54, "range": "0.21 eV, 50% of their mean size (0.08 eV without RPBE)"}, "top_above_the_free_molecule_eV": {"rev-vdW-DF2": 0.16, "r²SCAN+rVV10": 0.05, "optB88-vdW": 0.1, "RPBE": 0.62, "range": "0.57 eV, 245% of their mean size (0.11 eV without RPBE)", "signs": "agree"}, "reaction_energy_eV": {"rev-vdW-DF2": -3.09, "r²SCAN+rVV10": -3.46, "optB88-vdW": -3.11, "RPBE": -2.96, "range": "0.50 eV, 16% of their mean size (0.37 eV without RPBE)", "signs": "agree"}, "rates": {"about": "By transition-state theory, at kT/h over the highest in free energy of the top and the two sides, with no tunnelling, diffusion or count of equivalent paths. Where two fragments meet, a constant is per site, and is to be multiplied by both coverages. The adsorbate's atoms vibrate harmonically on a rigid slab, with imaginary modes and those under 50 cm⁻¹ raised to that, which understates the entropy of what is loosely bound.", "°C": [200, 300, 400], "forward": {"rev-vdW-DF2_zero_point_change_to_the_top_eV": -0.09, "rev-vdW-DF2_prefactor_over_the_top_at_300_°C_per_s": "6.1e+11", "log10_rate_constant_per_s": {"rev-vdW-DF2": [8.3, 9.0, 9.4], "r²SCAN+rVV10": [9.1, 9.6, 10.0], "optB88-vdW": [8.5, 9.1, 9.6], "RPBE": [6.9, 7.8, 8.4], "range": [2.2, 1.8, 1.6], "range_without_RPBE": [0.8, 0.6, 0.6]}}, "backward": {"rev-vdW-DF2_zero_point_change_to_the_top_eV": -0.04, "rev-vdW-DF2_prefactor_over_the_top_at_300_°C_per_s": "3.3e+13", "log10_rate_constant_per_s": {"rev-vdW-DF2": [-23.4, -16.9, -12.3], "r²SCAN+rVV10": [-26.5, -19.4, -14.5], "optB88-vdW": [-23.4, -16.9, -12.3], "RPBE": [-23.5, -16.9, -12.4], "range": [3.1, 2.5, 2.2], "range_without_RPBE": [3.1, 2.5, 2.2]}}, "from_the_gas": {"about": "Of an ideal gas that is trapped at every collision, and then either leaves or takes this step, on 15 sites a nm².", "collisions_per_site_and_s_at_10_Pa": [14000.0, 13000.0, 12000.0], "log10_chance_per_collision": {"rev-vdW-DF2": [-3.6, -3.2, -2.9], "r²SCAN+rVV10": [-2.4, -2.2, -2.0], "optB88-vdW": [-2.9, -2.7, -2.4], "RPBE": [-8.5, -7.3, -6.3], "range": [6.1, 5.1, 4.3], "range_without_RPBE": [1.2, 1.0, 0.9]}}}, "in_rev-vdW-DF2": {"apart": {"CH3F*": "no bond to the slab", "CH3*": "C to 1 Si", "F*": "F to 1 Si"}, "along_the_path": {"before": {"eV_against_the_top_on_the_structures_mesh": -0.43, "parting_C1–F5_Å": 1.41, "bonded": "no bond to the slab"}, "top": {"eV_against_the_top_on_the_structures_mesh": 0.0, "parting_C1–F5_Å": 1.84, "bonded": "F to 1 Si"}, "after": {"eV_against_the_top_on_the_structures_mesh": -2.62, "parting_C1–F5_Å": 3.21, "bonded": "C to 1 Si; F to 1 Si"}}, "at_the_top": {"bonds_to_the_slab_Å": {"F5–Si(s)": [1.77]}, "own_bonds_Å": {"C1–H2": 1.09, "C1–H3": 1.09, "C1–H4": 1.09}, "bader_charge_e": -0.4, "bader_charges_e": {"C1": 0.11, "H2": 0.08, "H3": 0.08, "H4": 0.09, "F5": -0.76}, "work_function_eV": {"clean": 4.92, "with_it": 4.33}, "moment_of_the_cell_μB": 0.38, "largest_move_of_a_slab_atom_Å": 0.05, "wavenumbers_cm-1": "384i 38 88 100 131 147 355 743 756 1085 1369 1373 3006 3175 3196", "structure_Å": "C1 0.00 0.00 2.69; H2 0.11 -0.51 3.65; H3 0.71 0.79 2.45; H4 -0.99 0.04 2.23; F5 0.72 -1.34 1.66; Si(s) 1.18 -1.39 -0.04"}}, "notes": ["No barrier was sought between the gas and its adsorbed state."], "doubts": ["Some of these results are doubtful; see the notes after them."], "notes_on_the_results": {"doubts": ["The top has a force of 0.50 eV/Å in the run that gave its energy."]}, "run_times": ["a search for a fragment's poses with the learned potential PET-MAD (95 atoms): 316 s on 16 vCPUs (AMD EPYC).", "a search for a step's saddles with the learned potential PET-MAD (95 atoms): 2,763 s on 16 vCPUs (AMD EPYC).", "rev-vdW-DF2 search for a saddle and its ends in our DFT code, with the learned potential PET-MAD choosing the steps (95 atoms): 1,628 s on 16 vCPUs (AMD EPYC).", "rev-vdW-DF2 relaxation of a slab in our DFT code (90 atoms): 40 s on 16 vCPUs (AMD EPYC).", "rev-vdW-DF2 single point on a slab in our DFT code, with a search for lower electronic states, 3 runs (90 to 95 atoms): 27 to 568 s each on 16 vCPUs (AMD EPYC).", "r²SCAN+rVV10 single point on a slab in our DFT code, with a search for lower electronic states, 2 runs (90 to 95 atoms): 126 to 345 s each on 16 vCPUs (AMD EPYC).", "optB88-vdW single point on a slab in our DFT code, with a search for lower electronic states, 2 runs (90 to 95 atoms): 44 to 319 s each on 16 vCPUs (AMD EPYC).", "RPBE single point on a slab in our DFT code, with a search for lower electronic states, 2 runs (90 to 95 atoms): 29 to 242 s each on 16 vCPUs (AMD EPYC).", "searches for saddles and their ends with a learned potential, and not DFT (95 atoms): 17 s on one shared H100.", "rev-vdW-DF2 force constants of an adsorbate by finite differences in our DFT code (95 atoms): 991 s on 16 vCPUs (Intel Xeon)."]}